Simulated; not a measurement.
{"formula": "BaNiNpS3", "space_group": "Cmcm", "property": "phonon spectrum", "method": {"name": "harmonic phonons by finite displacements in r²SCAN", "program": "The DFT code for the forces and phonopy 4.13 for the interpolation, with our own scripts for the force constants and sums", "known_error": "In our tests of r²SCAN on magnetic insulators, mostly with a U, the highest optical frequency at Γ, without any longitudinal shift, was typically 1% from the measured one and at worst 35% (17 crystals), and the entropy, which lacks the spins' part, up to 22% too low (4)."}, "notes": ["The force constants are from frozen waves at 6 distinct wavevectors, on a superlattice that is at least 7 Å across. The softest waves were calculated again with more k-points.", "On a superlattice under 10 Å across the displacements may be off by 5% or more, since it has few of the long waves on which they rest.", "The sums over the modes are given whether or not the crystal survives to each temperature, and leave out anharmonicity, thermal expansion and the spins' part.", "The forces are those of its calculated ferrimagnetic order at 0 K.", "An instability between the calculated wavevectors could be missed, as could a weak one to a uniform strain.", "The Debye temperature is that of a Debye spectrum with the same mean frequency, and can lie far from the usual one, which rests on the sound waves.", "The dispersion's lines are in the reciprocal axes of the conventional cell, and run from Γ up to the wave that doubles the primitive cell. A point with * is interpolated, which is least sure for the lowest branches, and can make a real mode imaginary. On a superlattice under 10 Å across, a low mode with * can be off by half or more, as one was in our test of HfVGe. Without the LO–TO splitting, its longitudinal modes may be too low at ζ = 0, and any interpolated point is less sure.", "Wavevectors q are in the reciprocal axes of the conventional cell. After ≡ comes the shortest equivalent one.", "The vibrations are calculated without spin–orbit coupling, which can shift them with such heavy atoms.", "We haven't tested the vibrations of any compound of Np, Pu, Am or Cm against measurement.", "The remaining notes are on the crystal's structure and ground state.", "A partly filled 5f shell has several states in r²SCAN, and a calculation can end in one that is up to 0.1 eV per atom above the lowest, with another gap and another ranking of the magnetic orders.", "The ground state's moments on neptunium are the spins alone, without the orbital moments that spin–orbit coupling brings. The real moments on neptunium, and their order, may be quite different, or they may vanish.", "r²SCAN puts the filled 5f levels of neptunium too high and the empty ones too low, so the real gap may be much wider than r²SCAN's.", "The ground state's two gaps alone don't show whether spin–orbit coupling has inverted the bands.", "r²SCAN can choose the wrong magnetic order, or give one to a crystal that really has none."], "caution": "Some of these results are doubtful; see the notes after them.", "values": {"has_imaginary_modes": false, "highest_frequency_cm-1": 325, "optical_frequencies_at_gamma_cm-1": [57, 64, 65, 69, 79, 85, 89, 93, 98, 109, 112, 114, 127, 131, 133, 212, 217, 217, 219, 227, 230, 233, 236, 239, 249, 254, 258, 260, 265, 271, 283, 308, 322], "frequencies_at_zone_boundary_cm-1": {"q = (1, 0, 0) ≡ (0, 1, 0)": [19, 43, 49, 61, 64, 66, 73, 74, 75, 86, 86, 98, 104, 110, 122, 127, 131, 137, 208, 217, 220, 222, 224, 230, 236, 236, 238, 243, 260, 264, 268, 269, 275, 276, 309, 322], "q = (0, 0, 1/2)": [29, 29, 38, 38, 62, 62, 81, 81, 94, 94, 97, 97, 104, 104, 115, 115, 140, 140, 210, 210, 223, 223, 232, 232, 233, 233, 245, 245, 253, 253, 261, 261, 280, 280, 323, 323], "q = (1, 0, 1/2) ≡ (0, 1, 1/2)": [41, 41, 57, 57, 70, 70, 73, 73, 86, 86, 95, 95, 98, 98, 120, 120, 138, 138, 211, 211, 220, 220, 233, 233, 233, 233, 239, 239, 259, 259, 270, 270, 274, 274, 322, 322], "q = (1/2, 1/2, 0)": [57, 57, 75, 76, 82, 83, 86, 98, 104, 111, 112, 114, 116, 119, 122, 122, 125, 137, 224, 226, 227, 227, 231, 233, 239, 240, 244, 249, 256, 257, 260, 266, 274, 275, 303, 316], "q = (1/2, 1/2, 1/2)": [57, 57, 79, 79, 82, 82, 99, 99, 105, 105, 114, 114, 118, 118, 119, 119, 128, 128, 224, 224, 227, 227, 235, 235, 239, 239, 245, 245, 256, 256, 263, 263, 274, 274, 312, 312]}, "dispersion_cm-1": {"(ζ, 0, 0)": {"ζ = 0": [0, 0, 0, 57, 64, 65, 69, 79, 85, 89, 93, 98, 109, 112, 114, 127, 131, 133, 212, 217, 217, 219, 227, 230, 233, 236, 239, 249, 254, 258, 260, 265, 271, 283, 308, 322], "ζ = 1/2*": [57, 57, 75, 76, 79, 86, 86, 98, 104, 110, 111, 115, 115, 119, 119, 125, 129, 135, 224, 226, 227, 227, 231, 233, 239, 240, 244, 250, 255, 255, 260, 269, 273, 275, 303, 317], "ζ = 1": [19, 43, 49, 61, 64, 66, 73, 74, 75, 86, 86, 98, 104, 110, 122, 127, 131, 137, 208, 217, 220, 222, 224, 230, 236, 236, 238, 243, 260, 264, 268, 269, 275, 276, 309, 322]}, "(0, ζ, 0)": {"ζ = 0": [0, 0, 0, 57, 64, 65, 69, 79, 85, 89, 93, 98, 109, 112, 114, 127, 131, 133, 212, 217, 217, 219, 227, 230, 233, 236, 239, 249, 254, 258, 260, 265, 271, 283, 308, 322], "ζ = 1/2*": [17, 32, 45, 47, 64, 65, 69, 74, 80, 91, 98, 98, 98, 113, 121, 125, 131, 135, 209, 217, 219, 221, 225, 230, 235, 237, 237, 247, 258, 259, 264, 267, 270, 283, 308, 322], "ζ = 1": [19, 43, 49, 61, 64, 66, 73, 74, 75, 86, 86, 98, 104, 110, 122, 127, 131, 137, 208, 217, 220, 222, 224, 230, 236, 236, 238, 243, 260, 264, 268, 269, 275, 276, 309, 322]}, "(0, 0, ζ)": {"ζ = 0": [0, 0, 0, 57, 64, 65, 69, 79, 85, 89, 93, 98, 109, 112, 114, 127, 131, 133, 212, 217, 217, 219, 227, 230, 233, 236, 239, 249, 254, 258, 260, 265, 271, 283, 308, 322], "ζ = 1/4*": [13, 20, 35, 51, 52, 68, 74, 82, 84, 94, 96, 98, 108, 109, 113, 122, 133, 140, 211, 213, 220, 225, 226, 231, 233, 235, 241, 249, 253, 257, 260, 262, 276, 283, 314, 324], "ζ = 1/2": [29, 29, 38, 38, 62, 62, 81, 81, 94, 94, 97, 97, 104, 104, 115, 115, 140, 140, 210, 210, 223, 223, 232, 232, 233, 233, 245, 245, 253, 253, 261, 261, 280, 280, 323, 323]}}, "density_of_states": {"bin_width_cm-1": 20, "percent_of_modes": [0, 1, 6, 8, 12, 14, 8, 0, 0, 0, 3, 18, 13, 10, 0, 4, 1]}, "mean_frequency_cm-1": 172, "mean_frequency_by_element_cm-1": {"Ba": 85, "Ni": 139, "Np": 103, "S": 236}, "debye_temperature_of_the_mean_frequency_K": 331, "widest_gap_cm-1": 67, "branch_groups": [{"branches": 18, "range_cm-1": [0, 141], "kinetic_energy_percent": {"Ba": 33, "Np": 30, "Ni": 27, "S": 10}}, {"branches": 16, "range_cm-1": [208, 283], "kinetic_energy_percent": {"S": 89}}, {"branches": 2, "range_cm-1": [303, 325], "kinetic_energy_percent": {"S": 95}}], "zero_point_energy_meV_per_atom": 32.1, "vibrational_free_energy_meV_per_atom": {"50 K": 31, "100 K": 27, "200 K": 8, "298 K": -23, "600 K": -158, "1000 K": -398}, "vibrational_entropy_J_per_K_mol_atoms": {"50 K": 4.2, "100 K": 12.1, "200 K": 25.1, "298 K": 34.1, "600 K": 50.9, "1000 K": 63.5}, "isochoric_heat_capacity_J_per_K_mol_atoms": {"50 K": 7.7, "100 K": 15.3, "200 K": 21.5, "298 K": 23.3, "600 K": 24.5, "1000 K": 24.8}, "isochoric_specific_heat_at_298_K_J_per_g_K": 0.264, "mean_on_site_force_constant_N_per_m": {"Ba": 67, "Ni": 78, "Np": 188, "S": 111}, "rms_displacement_along_one_axis_at_298_K_Å": {"Ba": 0.105, "Ni": 0.102, "Np": 0.075, "S": 0.089}, "rms_displacement_along_one_axis_at_0_K_Å": {"Ba": 0.041, "Ni": 0.049, "Np": 0.029, "S": 0.05}, "rms_displacement_by_axis_at_298_K_Å": {"Ba": {"a": 0.082, "b": 0.094, "c": 0.131}, "Ni": {"a": 0.111, "b": 0.103, "c": 0.092}, "Np": {"a": 0.071, "b": 0.085, "c": 0.069}, "S": {"a": 0.085, "b": 0.091, "c": 0.091}}}, "structure": {"cell": {"a": 3.983, "b": 13.446, "c": 10.197}, "sites": [["Ba", "4c", 0, 0.2603, 0.25], ["Ni", "4c", 0, 0.5305, 0.25], ["Np", "4a", 0, 0, 0], ["S", "4c", 0, 0.9402, 0.25], ["S", "8f", 0, 0.3691, 0.5701]], "relaxed_in": "r²SCAN", "starting_structure": "a calculated one from the Alexandria database"}, "ground_state": {"method": "r²SCAN", "program": "dft", "energy_above_hull_meV_per_atom": 0, "magnetic_order": "ferrimagnetic", "kind_of_order_is_decided_in_this_method": false}, "notes_on_the_results": {"notes": ["With so small a gap the electrons are smeared by 0.15 eV, as a metal's are, which can put some of them across it.", "The band gap in r²SCAN is too small for Born charges, so the LO–TO splitting is left out near Γ, and the top of each band of modes may be too low. So may the highest frequency, and any gap between the bands may be too wide or not be real.", "The zone's boundary is listed only where a wave doubles the cell. The softest mode there has 41% of its kinetic energy on Np, 37% on Ba and 16% on S, and moves the atoms mostly along c. Ba moves furthest.", "The remaining notes are on the crystal's structure and ground state.", "The magnetic order is undecided, since the lowest states are too close to rank with confidence.", "The gap depends on the order: in r²SCAN and on the same k-points, another state, with opposed spins and no net moment, has a gap that is 0.12 eV wider."]}, "run_times": {"this_property": ["r²SCAN single point, 63 runs (spin-polarised): from 89 s (12 atoms, 320 k-points) to 97 min (24 atoms, 384 k-points) on 16 vCPUs, summing to 31 h.", "phonopy, phonon spectrum and thermal properties from given force constants (12 atoms): 2 s on 4 vCPUs (AMD EPYC).", "phonopy, phonon density of states from given force constants (12 atoms): 1 s on 4 vCPUs (AMD EPYC).", "phonopy, phonon dispersion from given force constants (12 atoms): 1 s on 4 vCPUs (AMD EPYC).", "Together these used 491 vCPU-hours."]}}